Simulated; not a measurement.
{"molecule": "GeCl2(PMe3)", "what": "The cross section and rate for the ionisation of dichloro(trimethylphosphine)germanium by electrons, with its polarisability, in the gas", "formula": "C3H9Cl2GeP", "ligands": {"PMe3": "trimethylphosphine"}, "about": "Each species is calculated as one molecule in vacuum, in its lowest form found. Molecules are chosen to fill series, and some have never been made.", "series": ["The ions of MCl2(PMe3), in the gas", "The ions of GeCl2L (L neutral), in the gas"], "method": {"structure": "The lowest form found of the neutral, a singlet, from starts that the learned potential OrbMol-v2 proposed. It was relaxed in ωB97X-D3(BJ), in PySCF.", "cross_section": "The binary-encounter-Bethe (BEB) model of Kim and Rudd (Phys. Rev. A 50, 3954), a formula with no fitted constant, on the binding and kinetic energies of Hartree–Fock orbitals from PySCF 2.15.1. Those are in def2-TZVP. The level with the largest share (94%) of the orbital that ωB97X-D3(BJ)'s ion lacks is moved to ωB97M-V's vertical ionisation energy, as is any that lies above that, and the others keep Hartree–Fock's energies, which are often too deep. The rates depend strongly on those levels, so they're rougher than the peak. It's the total over all the ions that a collision gives, but leaves out excitation followed by autoionisation. Orbitals of like energies are listed together. Atoms beyond Ne have that basis uncontracted, and SBKJC core potentials, after Huo and Kim (Chem. Phys. Lett. 319, 576). Ionisation from those cores is left out.", "on_G₀W₀'s_levels": "The same sum, on ωB97X-D3(BJ)'s orbitals in that basis, with their binding energies from PySCF's G₀W₀ (density-fitted, by analytic continuation), and with no level moved. Each estimates a band of the photoelectron spectrum, without spin–orbit coupling, though beyond about 20 eV a real band often breaks up into satellites. Levels that DFT puts deeper than 40 eV only keep DFT's energies, and are marked so. A level's make-up is Löwdin's, in the free atoms' orbitals.", "dipole_and_polarisability": "ωB97M-V without its VV10 term, in PySCF, with all electrons in x2c-TZVPPall and diffuse functions. The polarisability is the electronic part alone, from the dipole in small static fields."}, "checks_against_measurements": ["On 13 measured peak cross sections of main-group molecules (etchants, CO2 and halides of Si, Ga, Ge and Sn), BEB on Hartree–Fock's levels is off by a mean of 1.54 Å² (20.6%), and it misses the limits that were set beforehand (20% in values, 50% in their differences, and 85% of those with the right sign). Its mean signed error is -9.8%, and its largest is 3.71 Å². Its differences between related molecules are 38% off, and 10 of the 11 that are clearly not zero have the right sign. On those 13, BEB on G₀W₀'s levels is off by 22.7%, and misses the limits too. On 7 more (alcohols, oxides of nitrogen and C2H2), which are too few to judge, the two are off by 12.5% and 20.6%, or 16.1% and 19.5% with a rough value for SiMe4.", "The rates, and the cross sections away from the peak, aren't checked.", "On 240 measured photoelectron bands up to 20 eV, of 50 small closed-shell molecules with no metal (matched in order), G₀W₀ is off by a mean of 0.24 eV (1.6%) and at most 1.0 eV, which passes the limit of 3% that was set beforehand. On 58 measured first bands of closed shells, many with heavy atoms, G₀W₀ is off by a mean of 0.15 eV (1.3%) and at most 0.5 eV, which passes the limit of 3% that was set beforehand. Radicals' aren't checked.", "On 16 measured polarisabilities (of hydrides, halides, three metallocenes and OsO4), ωB97M-V is off by a mean of 0.31 Å³ (3.6%), which passes the limit of 6% that was set beforehand, as do its trends. It had no case like this one, so this counts as unchecked."], "vertical_ionisation_energy_eV": {"ωB97M-V": 8.37, "PBE0-D3(BJ)": 8.21, "r²SCAN-D4": 8.12, "B2GP-PLYP-D3(BJ)": 8.32, "CCSD(T)": 8.44}, "Hartree–Fock_orbitals_[binding_eV,kinetic_eV,electrons]": [[8.7, 17.9, 2, "moved to the ionisation energy"], [10.8, 23.0, 2], [11.1, 24.0, 2], [11.6, 23.2, 2], [12.3, 20.6, 2], [12.8, 21.4, 4], [13.9, 28.6, 4], [15.6, 27.6, 2], [16.2, 26.2, 4], [16.8, 20.2, 2], [16.9, 24.1, 4], [18.0, 18.2, 2], [21.1, 20.7, 2], [26.6, 33.6, 4], [28.2, 15.1, 4], [29.4, 21.7, 2], [306.4, 435.9, 6]], "BEB_cross_section_Å²": {"10 eV": 0.465, "12 eV": 1.31, "15 eV": 3.83, "20 eV": 8.77, "30 eV": 15.7, "50 eV": 21.0, "70 eV": 21.8, "100 eV": 20.7, "200 eV": 15.9, "500 eV": 9.03, "1000 eV": 5.4}, "its_peak": {"eV": 68, "Å²": 21.8}, "BEB_rate_coefficient_for_Maxwellian_electrons_m³_per_s": {"kT = 2 eV": {"value": 7.7e-16, "with_the_methods'_highest_and_lowest_ionisation_energies": [7.5e-16, 8.6e-16]}, "kT = 3 eV": {"value": 5.5e-15, "with_the_methods'_highest_and_lowest_ionisation_energies": [5.4e-15, 5.8e-15]}, "kT = 5 eV": {"value": 3.3e-14, "with_the_methods'_highest_and_lowest_ionisation_energies": [3.2e-14, 3.4e-14]}, "kT = 10 eV": {"value": 1.6e-13, "with_the_methods'_highest_and_lowest_ionisation_energies": [1.6e-13, 1.6e-13]}}, "on_G₀W₀'s_levels": {"G₀W₀_levels_[binding_eV,kinetic_eV,electrons,make-up]": [[8.5, 19.2, 2, "30% Cl 3p, 28% Ge 4p"], [10.1, 23.3, 2, "69% Cl 3p"], [10.3, 24.2, 2, "99% Cl 3p"], [10.7, 23.3, 2, "97% Cl 3p"], [11.3, 20.4, 2, "83% Cl 3p"], [11.8, 20.8, 2, "56% Cl 3p"], [12.1, 22.2, 2, "77% Cl 3p"], [13.0, 29.2, 4, "59% C 2p"], [14.6, 28.2, 2, "59% C 2p, 38% H 1s"], [15.1, 26.6, 4, "60% C 2p, 35% H 1s"], [15.6, 21.0, 2, "40% C 2p, 23% H 1s"], [15.8, 24.2, 4, "57% C 2p, 29% H 1s"], [16.4, 17.8, 2, "25% C 2p, 23% Ge 4s"], [18.9, 21.5, 2, "29% C 2p, 23% P 3s"], [23.4, 14.8, 2, "89% Cl 3s"], [23.4, 34.4, 4, "52% C 2s, 34% H 1s"], [24.0, 15.0, 2, "75% Cl 3s"], [25.3, 21.8, 2, "35% C 2s, 24% P 3s"], [280.4, 435.5, 6, "99% C 1s", "DFT's"]], "BEB_cross_section_Å²": {"10 eV": 0.4, "12 eV": 1.72, "15 eV": 4.89, "20 eV": 10.7, "30 eV": 18.5, "50 eV": 24.0, "70 eV": 24.6, "100 eV": 23.2, "200 eV": 17.5, "500 eV": 9.91, "1000 eV": 5.91}, "its_peak": {"eV": 64, "Å²": 24.6}, "BEB_rate_coefficient_for_Maxwellian_electrons_m³_per_s": {"kT = 2 eV": 9.3e-16, "kT = 3 eV": 6.7e-15, "kT = 5 eV": 4e-14, "kT = 10 eV": 1.9e-13}, "agreement": "Its first level, at 8.49 eV, is 1% above ωB97M-V's vertical ionisation energy. Its peak is 13% above that on Hartree–Fock's levels, and its rate at kT = 3 eV is 23% above theirs."}, "in_ωB97M-V": {"dipole_moment_D": 6.68, "mean_polarisability_Å³": 19.1}, "atoms_in_ωB97X-D3(BJ)_Å": "Ge 0.000 0.000 0.000; Cl 0.078 -0.750 2.131; Cl 0.028 2.230 0.368; C 3.167 -1.537 0.201; P 2.424 0.111 0.132; C 3.052 1.003 1.568; C 3.133 0.932 -1.316; H 2.884 -2.107 -0.696; H 2.771 -2.057 1.086; H 4.264 -1.481 0.267; H 2.656 2.027 1.544; H 2.679 0.508 2.476; H 4.152 1.018 1.566; H 2.715 1.948 -1.375; H 4.230 0.987 -1.250; H 2.850 0.384 -2.226", "run_times": ["ωB97X-D3(BJ) relaxations of a neutral species, with its vibrations, and its single points in four functionals and with spin–orbit coupling, and its ions at that structure, its Hartree–Fock orbitals and its dipole in small fields, in PySCF (16 atoms): 879 s on 8 vCPUs (Intel Xeon).", "ωB97X-D3(BJ) single points of a neutral and its cation, with the neutral's Hartree–Fock orbitals and G0W0 levels, in PySCF (16 atoms): 94 s on 8 vCPUs (AMD EPYC)."]}